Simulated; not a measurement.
{"material": "amorphous SiO₂/largely crystalline HfO₂ with an oxide layer of 75% Ga and 25% Te", "family": "dipole layers between amorphous silica and largely crystalline hafnia", "design": {"dopant": "Te", "codopant": "Ga", "share": 75}, "added_cations_1e14_per_cm2": {"Ga": 5.44, "Te": 1.81}, "method": "Learned potentials made this structure. NEP89 quenched the two films, and PET-MAD relaxed them, and then, with every mass set to 25 u, melted the middle of the stack at 5000 K, held it at 3200 K for 4.5 ps, cooled it to 1400 K in 9 ps and then to 100 K, and relaxed it. r²SCAN at 500 eV (PAW, Γ point, dipole correction) then relaxed it for up to 12 steps, towards 0.12 eV/Å. Atoms tagged 0 stayed where the potentials put them, and those tagged 2 moved as one body. The undoped stacks' and crystalline oxides' values were calculated beforehand in the DFT code, with the same PAW files. A threshold shift is the vacuum step of a blank, which is the same stack with a layer of HfO₂, less this stack's.", "check_against_measurements": "This method missed its check: for six elements, differences between mean shifts were 0.32 V off, where 0.25 was allowed and predicting no change gives 0.44. That supports a large change's direction, and not its size. The other quantities are unchecked. No measured shift was compared for Ga. No measured shift was compared for Te.", "limits": "There is no silicon channel, gate metal or fixed charge, and the layer was put at the interface by hand. The potentials have no explicit long-range electrostatics. PET-MAD's energies favour large dipoles more than r²SCAN's do, so it probably exaggerates differences between layers. The slab's free faces can set its gap. The melt's height is fixed by an assumed volume for each oxide, which the added thickness mostly repeats.", "note": "This is one small glass. Its step scatters from glass to glass by 0.6 to 1.2 V, depending on the layer, so only the mean of many is a prediction. A state's shares are as the DFT code divides it among the atoms, and another division would give other shares.", "zero_of_the_shifts": "The blank only adds HfO₂ to HfO₂, which should shift nothing, yet its vacuum step lies 0.26 ± 0.05 V from that of the stack with no layer, for an unknown cause. So the zero of these shifts is unsure by about that much, and those from the blank were mostly more negative than the measured ones. This layer's mean shift is negative from the blank and positive from the stack with no layer, so the calculation doesn't show which way it moves a threshold.", "threshold_shift_of_all_cells_V": {"mean": -0.071, "standard_error": 0.067, "cells": 128, "mean_from_the_stack_with_no_layer": 0.193}, "r2SCAN": {"vacuum_step_hafnia_less_silica_eV": -0.256, "slab_gap_eV": 3.796, "highest_filled_state_shares": {"Si": 0.0, "O": 0.95, "Hf": 0.05, "Ga": 0.0, "Te": 0.0}, "lowest_empty_state_shares": {"Si": 0.02, "O": 0.46, "Hf": 0.01, "Ga": 0.03, "Te": 0.48}, "threshold_shift_V": -1.284, "largest_force_left_eV_per_angstrom": 0.102, "dopants": {"Ga": {"effective_coordination_number": 4.02, "oxygen_bond_angstrom": 1.866, "share_of_its_oxygens_on_Si": 0.25, "share_of_its_oxygens_on_Hf": 0.71}, "Te": {"effective_coordination_number": 2.94, "oxygen_bond_angstrom": 1.894, "share_of_its_oxygens_on_Si": 0.17, "share_of_its_oxygens_on_Hf": 0.67}}, "Si_O_Si_bridges": 42, "oxygens_on_one_Si": 12, "O_O_bonds": 0}, "structure_from_the_learned_potentials": {"cell_angstrom": [10.5, 10.5, 30.0], "elements": "Si O Si O O O O Si Si Si O Si Si O O O O O Si O O O Si Si O O Si O O Si Si O Si O O O O O Si O O Si O O O O O Si Si O O O O Si Si O O O O O O Si Si O O O O Si O Si O O O Hf Hf O Hf Hf O Hf Hf O O O O O O O O O Hf Hf Hf O O O O O O O Hf Hf Hf Hf O O O O Hf O O O Hf O O Hf O O O O O Hf O O O O O Hf O O O O Hf O Hf Hf Hf Hf O O O O O Hf O O Ga O O O Te Ga Ga Ga O O O Te Ga O O O O O Ga", "tags": "111110010000110110011101010101100001001110000101001011000001110010111011222111211211211111222111121211121212111112122212112122121112111112111221111111111111111111111", "positions_angstrom": [[6.367, 7.015, 9.96], [7.042, 6.577, 16.469], [2.126, 5.996, 12.379], [3.282, 1.832, 12.319], [7.285, 0.468, 10.27], [4.228, 0.771, 6.413], [3.615, 0.023, 8.768], [0.189, 5.256, 10.117], [8.544, 1.323, 6.529], [1.654, 8.799, 7.033], [7.317, 7.693, 6.51], [6.32, 3.353, 6.565], [7.752, 4.676, 11.206], [7.188, 3.455, 10.306], [10.498, 6.438, 8.954], [6.88, 6.063, 11.176], [9.217, 5.174, 16.578], [3.289, 8.769, 6.864], [4.272, 9.977, 7.383], [6.514, 8.556, 10.334], [8.268, 6.981, 14.018], [8.841, 2.075, 16.816], [1.027, 1.058, 6.244], [5.818, 3.145, 9.544], [3.034, 5.487, 8.43], [4.893, 2.078, 10.282], [7.544, 6.204, 7.153], [4.334, 5.958, 16.922], [8.376, 9.32, 8.393], [4.78, 1.539, 11.786], [7.201, 2.836, 13.42], [3.107, 3.1, 7.539], [0.102, 6.146, 7.375], [7.594, 2.522, 5.98], [7.888, 10.376, 6.113], [9.269, 4.751, 10.647], [9.104, 5.886, 6.846], [1.35, 9.315, 8.575], [1.861, 1.054, 12.116], [9.806, 10.342, 10.278], [0.817, 6.076, 11.363], [2.081, 4.222, 8.074], [1.308, 1.248, 7.85], [0.946, 4.78, 7.067], [2.177, 1.953, 5.466], [1.976, 4.82, 13.456], [8.712, 1.345, 8.174], [6.543, 9.873, 11.255], [7.343, 9.203, 7.113], [6.665, 4.953, 6.573], [0.605, 2.015, 12.473], [1.139, 9.95, 5.986], [5.086, 10.452, 11.673], [3.928, 5.667, 9.778], [8.544, 0.18, 9.297], [5.803, 9.532, 7.505], [6.145, 2.661, 8.044], [0.892, 7.412, 6.725], [7.179, 6.339, 8.732], [7.602, 4.254, 12.743], [1.165, 4.074, 9.483], [10.009, 2.057, 13.691], [2.012, 0.276, 8.961], [4.918, 3.121, 5.728], [3.283, 5.657, 11.26], [10.025, 1.533, 5.884], [1.797, 0.633, 10.518], [5.524, 7.022, 16.915], [4.993, 4.498, 9.605], [3.613, 2.255, 6.239], [4.778, 7.018, 9.63], [2.152, 7.46, 13.074], [2.137, 9.607, 22.685], [9.143, 7.936, 23.815], [0.404, 5.499, 22.207], [0.355, 6.309, 20.266], [9.148, 2.632, 21.59], [0.469, 0.31, 19.479], [9.152, 4.51, 22.712], [7.758, 5.532, 18.367], [5.58, 8.022, 20.233], [7.394, 6.691, 23.943], [5.234, 9.904, 19.135], [7.4, 3.601, 21.203], [5.641, 1.544, 23.389], [9.271, 9.975, 18.456], [7.268, 1.013, 21.404], [3.872, 6.182, 20.132], [9.979, 3.53, 14.48], [3.772, 8.728, 20.713], [3.884, 0.208, 23.222], [7.385, 0.208, 23.234], [5.64, 7.944, 23.808], [7.302, 9.548, 12.622], [3.928, 3.574, 21.172], [1.946, 10.314, 13.158], [9.27, 4.486, 19.072], [3.896, 9.13, 24.525], [2.156, 9.629, 19.03], [9.144, 1.54, 23.405], [7.56, 0.454, 19.398], [9.707, 0.396, 16.562], [1.043, 8.584, 14.353], [3.904, 5.502, 22.205], [1.225, 4.254, 16.62], [2.143, 1.544, 23.387], [7.454, 9.018, 20.215], [2.132, 7.037, 22.008], [8.975, 7.098, 15.8], [3.984, 1.015, 21.36], [9.183, 1.586, 19.803], [4.046, 3.389, 17.754], [2.164, 2.614, 21.549], [5.654, 4.516, 22.702], [7.482, 6.288, 20.279], [0.383, 0.206, 23.232], [5.634, 7.036, 22.003], [3.893, 6.689, 23.946], [8.487, 1.876, 13.124], [0.389, 9.126, 24.534], [4.253, 0.823, 16.799], [5.771, 2.439, 17.524], [7.383, 9.129, 24.534], [1.917, 4.238, 18.956], [2.153, 4.514, 22.704], [0.394, 6.685, 23.952], [6.015, 2.036, 19.424], [7.409, 5.5, 22.205], [0.408, 3.558, 21.243], [2.236, 9.575, 15.654], [0.272, 8.92, 20.419], [5.642, 9.609, 22.673], [2.171, 2.659, 17.597], [10.186, 8.938, 12.786], [0.343, 5.369, 18.266], [9.144, 7.846, 20.087], [5.668, 2.596, 21.564], [2.14, 7.939, 23.814], [6.856, 0.523, 17.384], [6.978, 3.086, 15.0], [0.545, 1.024, 21.411], [9.146, 7.033, 22.007], [9.137, 9.603, 22.688], [2.04, 7.775, 20.027], [6.915, 3.989, 17.482], [9.827, 8.93, 15.668], [0.864, 4.812, 14.892], [9.248, 7.072, 18.191], [2.264, 1.668, 19.543], [2.352, 2.048, 15.511], [3.283, 0.522, 15.009], [3.567, 10.498, 19.855], [8.503, 3.587, 15.945], [3.396, 5.405, 18.434], [1.949, 6.777, 18.277], [5.922, 7.169, 18.502], [10.303, 0.855, 14.705], [0.073, 8.657, 10.902], [8.374, 8.133, 12.713], [5.832, 2.228, 12.796], [8.971, 7.708, 10.954], [5.177, 8.474, 16.278], [0.422, 6.666, 15.092], [0.78, 1.071, 17.558], [5.379, 9.919, 17.29]]}, "structure_after_r2SCAN": {"cell_angstrom": [10.5, 10.5, 30.0], "elements": "Si O Si O O O O Si Si Si O Si Si O O O O O Si O O O Si Si O O Si O O Si Si O Si O O O O O Si O O Si O O O O O Si Si O O O O Si Si O O O O O O Si Si O O O O Si O Si O O O Hf Hf O Hf Hf O Hf Hf O O O O O O O O O Hf Hf Hf O O O O O O O Hf Hf Hf Hf O O O O Hf O O O Hf O O Hf O O O O O Hf O O O O O Hf O O O O Hf O Hf Hf Hf Hf O O O O O Hf O O Ga O O O Te Ga Ga Ga O O O Te Ga O O O O O Ga", "tags": "111110010000110110011101010101100001001110000101001011000001110010111011222111211211211111222111121211121212111112122212112122121112111112111221111111111111111111111", "positions_angstrom": [[6.403, 6.977, 9.997], [7.647, 6.173, 16.389], [2.248, 5.882, 12.317], [3.4, 1.787, 12.334], [7.314, 0.44, 10.306], [4.228, 0.771, 6.413], [3.615, 0.023, 8.768], [0.224, 5.254, 10.116], [8.544, 1.323, 6.529], [1.654, 8.799, 7.033], [7.317, 7.693, 6.51], [6.32, 3.353, 6.565], [7.814, 4.638, 11.246], [7.249, 3.443, 10.312], [10.498, 6.438, 8.954], [6.921, 6.006, 11.198], [9.822, 4.976, 16.489], [3.289, 8.769, 6.864], [4.272, 9.977, 7.383], [6.578, 8.512, 10.37], [8.634, 6.952, 14.048], [8.975, 1.917, 16.837], [1.027, 1.058, 6.244], [5.878, 3.142, 9.55], [3.034, 5.487, 8.43], [4.98, 2.088, 10.33], [7.544, 6.204, 7.153], [4.967, 5.537, 16.872], [8.376, 9.32, 8.393], [4.898, 1.504, 11.819], [7.368, 2.728, 13.45], [3.107, 3.1, 7.539], [0.102, 6.146, 7.375], [7.594, 2.522, 5.98], [7.888, 10.376, 6.113], [9.324, 4.745, 10.687], [9.104, 5.886, 6.846], [1.35, 9.315, 8.575], [2.008, 0.972, 12.118], [9.829, 10.336, 10.256], [0.919, 6.04, 11.336], [2.081, 4.222, 8.074], [1.308, 1.248, 7.85], [0.946, 4.78, 7.067], [2.177, 1.953, 5.466], [2.118, 4.678, 13.354], [8.712, 1.345, 8.174], [6.621, 9.817, 11.298], [7.343, 9.203, 7.113], [6.665, 4.953, 6.573], [0.746, 1.907, 12.482], [1.139, 9.95, 5.986], [5.166, 10.41, 11.692], [3.988, 5.633, 9.734], [8.544, 0.18, 9.297], [5.803, 9.532, 7.505], [6.145, 2.661, 8.044], [0.892, 7.412, 6.725], [7.179, 6.339, 8.732], [7.692, 4.17, 12.777], [1.165, 4.053, 9.465], [10.17, 1.922, 13.692], [2.012, 0.276, 8.961], [4.918, 3.121, 5.728], [3.38, 5.496, 11.209], [10.025, 1.533, 5.884], [1.845, 0.632, 10.51], [6.14, 6.624, 16.802], [5.074, 4.5, 9.493], [3.613, 2.255, 6.239], [4.813, 7.004, 9.658], [2.378, 7.353, 12.964], [2.831, 9.384, 22.573], [9.837, 7.712, 23.703], [1.098, 5.276, 22.095], [1.03, 6.113, 20.147], [9.852, 2.414, 21.479], [1.124, 0.121, 19.381], [9.846, 4.286, 22.6], [8.403, 5.276, 18.334], [6.214, 7.771, 20.116], [8.088, 6.467, 23.831], [5.873, 9.62, 18.891], [8.087, 3.378, 21.066], [6.335, 1.32, 23.277], [9.939, 9.645, 18.505], [7.931, 0.797, 21.312], [4.599, 6.006, 20.047], [10.204, 3.392, 14.466], [4.446, 8.547, 20.616], [4.578, -0.015, 23.11], [8.079, -0.016, 23.122], [6.334, 7.721, 23.696], [7.381, 9.486, 12.666], [4.625, 3.355, 21.048], [2.124, 10.162, 13.036], [9.971, 4.254, 18.958], [4.589, 8.907, 24.413], [2.826, 9.471, 18.917], [9.838, 1.316, 23.293], [8.211, 0.167, 19.359], [9.976, 0.225, 16.605], [1.416, 8.544, 14.263], [4.598, 5.279, 22.093], [1.776, 4.032, 16.499], [2.836, 1.32, 23.275], [8.071, 8.764, 20.194], [2.826, 6.814, 21.896], [9.493, 6.956, 15.785], [4.668, 0.792, 21.215], [9.827, 1.339, 19.717], [4.711, 2.668, 17.454], [2.853, 2.396, 21.439], [6.348, 4.293, 22.59], [8.148, 6.08, 20.183], [1.076, -0.018, 23.12], [6.328, 6.813, 21.891], [4.587, 6.465, 23.834], [8.649, 1.785, 13.101], [1.083, 8.902, 24.422], [5.297, 0.359, 16.248], [6.558, 2.063, 17.255], [8.077, 8.905, 24.422], [2.669, 4.085, 18.784], [2.847, 4.29, 22.592], [1.088, 6.462, 23.84], [6.759, 1.673, 19.205], [8.102, 5.277, 22.093], [1.104, 3.356, 21.114], [2.864, 9.284, 15.467], [0.965, 8.723, 20.377], [6.336, 9.385, 22.561], [2.763, 2.428, 17.476], [10.354, 8.931, 12.787], [0.996, 5.192, 18.157], [9.815, 7.68, 19.98], [6.366, 2.367, 21.444], [2.833, 7.716, 23.702], [7.771, -0.116, 17.234], [7.255, 2.915, 15.056], [1.219, 0.834, 21.311], [9.84, 6.809, 21.895], [9.831, 9.38, 22.576], [2.682, 7.638, 19.964], [7.397, 3.824, 17.506], [10.298, 8.817, 15.676], [1.149, 4.649, 14.883], [9.865, 6.862, 18.093], [2.866, 1.492, 19.411], [2.963, 1.615, 15.523], [3.936, 0.214, 14.847], [4.287, 10.285, 19.697], [8.868, 3.482, 15.944], [3.992, 5.346, 18.392], [2.601, 6.66, 18.197], [6.551, 6.94, 18.363], [10.466, 0.745, 14.727], [0.137, 8.681, 10.906], [8.544, 8.139, 12.784], [5.978, 2.132, 12.849], [9.059, 7.72, 10.987], [5.784, 8.024, 16.079], [0.848, 6.539, 15.05], [1.143, 0.97, 17.476], [6.187, 9.456, 17.062]]}, "run_times": ["melt and quench of 2 cells with the learned potential PET-MAD, 64 runs (165 atoms): 2,039 to 6,008 s each on 4 vCPUs (AMD EPYC, Intel Xeon).", "r²SCAN relaxation, 128 runs (165 atoms): 120 to 684 s each on 16 vCPUs (AMD EPYC, Intel Xeon).", "HSE06 single point, 4 runs (165 atoms): 611 to 783 s each on 16 vCPUs (AMD EPYC)."]}